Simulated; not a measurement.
{"formula": "CsF", "space_group": "Fm-3m", "property": "an insulator's quasiparticle gap, as photoemission measures it", "method": {"name": "G₀W₀, starting from the crystal as relaxed in r²SCAN", "program": "dft", "settings": {"start": "HSE06"}, "as_run": ["G₀W₀ from HSE06, by the DFT code, on the structure that r²SCAN relaxed in the DFT code, with the screening's full dependence on frequency and without spin–orbit coupling or phonons."], "by_quantity": ["band gap, least direct gap: G₀W₀ from HSE06"], "in_general": "One step of many-body perturbation theory corrects a starting functional's band edges for screened exchange and correlation. Excitons, phonons and spin–orbit coupling, which usually lower absorption edges, are left out. Started from r²SCAN it averaged 0.1 eV above 24 simple solids' measured gaps, and started from HSE06 0.3, scattering by 0.2. From r²SCAN, shallow filled d levels left gaps too narrow, by 1.4 eV in CuCl and 0.5 in ZnO, probably partly because our basis is incomplete. The DFT code calculates the quasiparticle levels. Our own scripts extrapolate them in plane waves and k-points, interpolate the corrections onto the crystal's denser bands, and for heavy atoms may estimate spin–orbit coupling from its effect in r²SCAN."}, "notes": ["G₀W₀ from HSE06, by the DFT code, on the structure that r²SCAN relaxed in the DFT code, with the screening's full dependence on frequency and without spin–orbit coupling or phonons."], "values": {"band_gap_by_G₀W₀_from_HSE06_in_eV": 9.55, "least_direct_gap_by_G₀W₀_from_HSE06_in_eV": 9.95, "excess_of_the_least_direct_gap_over_the_band_gap_by_G₀W₀_from_HSE06_in_eV": 0.4}, "structure": {"cell": {"a": 6.012}, "sites": [["Cs", "4a", 0, 0, 0], ["F", "4b", 0.5, 0.5, 0.5]], "relaxed_in": "r²SCAN", "starting_structure": "a measured one from the Crystallography Open Database"}, "notes_on_the_results": {"notes": ["Band gap by G₀W₀: 9.55 eV, indirect, from X to Γ. The least direct gap is 9.95 eV, at X.", "In HSE06, G₀W₀'s two edge states lie 7.26 eV apart. With bare exact exchange in place of HSE06's exchange and correlation they would lie 16.4 eV apart, so screening takes back 6.8 eV. The quasiparticles' weights Z are 0.81 at the top and 0.90 at the bottom.", "Convergence: 128 k-points, with the screening and the empty bands cut off at 100 eV, give an unconverged 8.81 eV. Extrapolating the mesh, from 64 and 128 points, changes that by −0.01 eV. Extrapolating the basis, by runs with harder PAW files and cutoffs of up to 600 eV on a coarser mesh, from r²SCAN, changes it by +0.75 eV. The numerical error is about ±0.10 eV, mostly from the basis.", "Spin–orbit coupling changes r²SCAN's gap by under 0.02 eV."], "on_the_method": {"caveats": ["The numerical error is about ±0.10 eV, mostly from the basis."], "uncertainty_of_the_calculation": {"band gap": "0.1 eV"}}}, "run_times": {"this_calculation": ["G₀W₀@HSE06 quasiparticle energies with their ground state, 2 runs (2 atoms, 131 bands, 100 eV screening cutoff): 21 s (4×4×4 k-mesh) and 34 s (128 k-points) on 4 vCPUs (Intel Xeon).", "G₀W₀@r²SCAN quasiparticle energies with their ground state, 4 runs (2 atoms, 2×2×2 k-mesh): from 3 s (131 bands, 100 eV screening cutoff) to 5.7 min (1,821 bands, 600 eV screening cutoff) on 4 vCPUs (Intel Xeon), summing to 7.0 min.", "r²SCAN+SOC single point with band energies (2 atoms, 6×6×6 k-mesh, with a search for the band edges over many further k-points): 8 s on 4 vCPUs (Intel Xeon).", "Together these used 32 vCPU-minutes."]}}